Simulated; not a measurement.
{"material": "Pt₃In on AlGaN₂(000-1)", "family": "contacts to nitride semiconductors", "design": {"semiconductor": "AlGaN2", "face": "(000-1)", "contact": "Pt3In"}, "name": "Pt₃In on AlGaN₂(000-1)", "semiconductor": "AlGaN2", "semiconductor_face": "(000-1)", "contact": "Pt3In", "contact_structure": "relaxed from COD 9009698", "contact_space_group": "Pm-3m", "spin": "none, so any magnetic order is left out", "terminating_element": null, "segregated_element": null, "method": "Periodic cells of alternating semiconductor and contact, each with two interfaces and its own orientation of the contact, which takes the strain. The learned potential PET-MAD chose each cell's endings and arrangement. Our DFT code then relaxed all but the semiconductor's middle in r²SCAN (PAW, 480 eV). A barrier joins r²SCAN's Fermi level to the bulk's HSE06 band edges through the electrostatic potential in that middle, with spin–orbit coupling in the valence edge. It is the named face's, and the interface energy is the mean of that face's and the opposite one's. The interface energy is against the bulk semiconductor and the strained contact, whose strain energy is the learned potential's, at the chemical potentials given, which are in the middle of any range that is left free, and against the pure element for any added atoms. That with no reservoir has each cell at the potentials that favour it least, of those that the two crystals allow with the difference between the two mixed elements held as given. A relaxation has settled once its forces are under 0.12 eV/Å and the next step promises under 0.03 eV, or once they are under 0.35 eV/Å and two steps have gained under 0.03 eV.", "check_against_measurements": {"summary": "This method failed its comparison with measurements on such contacts. Against published electron barriers of 13 contacts on GaN and AlN, it was 1.16 eV off (root mean square), though studies of n-type and p-type layers differ by more than that among themselves. Within one study, the difference between two contacts was 1.00 eV off, which is worse than the 0.42 eV of predicting none. AlGaN₂, BN, most compounds and interface energies are unchecked. That comparison came before the search was made to favour stoichiometric faces, and a rerun of most of its cases was still worse than predicting none. The calculated gaps of GaN and AlN are 3.15 and 5.61 eV, against a measured 3.43 (Liu et al., MRS Proceedings) and 6.02 (Physical Review B 82, 075208, 2010). So these values are this method's, and aren't known to be a real contact's.", "properties": {}}, "notes": ["across this face the ordered alloy is a stack of pure planes, and each face is tried with only three of its four endings, so which parent compound's layer the contact meets, and a surplus of up to a plane, needn't be a preference", "on this polar face the barrier is rough, as the potential's slope in the semiconductor's middle is followed in a straight line to the face", "every interface is clean and at 0 K; the search lets the outer 3 to 4 Å of each crystal mix, which for a reactive metal can take up most or all of the contact, as that may be only 11 Å thick", "the search is short and can miss the lowest arrangement, and the barriers have no image lowering or band bending", "the k-mesh is shifted to leave out the zone's centre, so states at a band's very edge aren't sampled; a negative barrier means that the Fermi level lies in the band, and its size is rough", "VASP supplied the band edges' small steps from the k-mesh to the true extrema, and the spin–orbit shift", "the two mixed elements' chemical potentials differ as the energies of formation of AlN and GaN do, or as nearly as the contact allows", "in choosing the cells, any more or less N than a stoichiometric face has was priced at whichever end of the semiconductor's range of chemical potentials favours it least", "AlGaN₂ is an ordered crystal, which stands for the alloy with equal parts", "the search could add or remove outer atoms, so the element that meets the contact needn't be the one that usually ends this face"], "electron_barrier_eV": 2.91, "hole_barrier_eV": 1.27, "hse06_band_gap_eV": 4.18, "interface_energy_J_per_m2": 1.53, "interface_energy_with_no_reservoir_J_per_m2": 1.98, "values_are": "means over the cells", "cells_without_a_result": 0, "barrier_standard_error_eV": 0.19, "barrier_standard_error_is": "from the 0.27 eV by which such a contact's cells usually scatter", "chemical_potentials_against_the_elements_eV": {"Al": -2.6, "Ga": -0.65, "N": -0.65, "Pt": -0.29, "In": -0.87}, "cells": [{"contact_face": "(111)", "contact_strains_percent": [-4.0, -4.0], "area_angstrom2": 25.7, "formula": "Al15Ga14In7N27Pt17", "electron_barrier_eV": 2.73, "hole_barrier_eV": 1.46, "interface_energy_J_per_m2": 0.93, "rough_electron_barrier_at_the_opposite_face_eV": 2.19, "k_mesh": [6, 6, 1], "largest_force_eV_per_angstrom": 0.116, "relaxation_settled": true, "thickest_mixed_layer_angstrom": 0.0, "contact_atoms": 24, "contact_atoms_over_3.6_angstrom_from_the_semiconductors": 17, "structure_from_the_learned_potential": {"lattice_angstrom": [[4.718, 2.724, 0.0], [-4.718, 2.724, 0.0], [0.671, -1.623, 40.148]], "species": ["In", "Pt", "Pt", "In", "In", "Pt", "Pt", "Pt", "Al", "Al", "Al", "N", "N", "N", "Ga", "Ga", "Ga", "N", "N", "N", "Al", "Al", "Al", "N", "N", "N", "Ga", "Ga", "Ga", "N", "N", "N", "Al", "Al", "Al", "N", "N", "N", "Ga", "Ga", "Ga", "N", "N", "N", "Al", "Al", "Al", "N", "N", "N", "Ga", "Ga", "Ga", "N", "N", "N", "Al", "Al", "Al", "N", "N", "N", "Ga", "Ga", "Pt", "Pt", "Pt", "In", "Pt", "Pt", "Pt", "In", "Pt", "In", "Pt", "Pt", "Pt", "In", "Pt", "Pt"], "cartesian_positions_angstrom": [[0.828, 2.652, -16.397], [-1.513, 4.031, -15.94], [-3.873, 2.64, -15.939], [-1.505, 1.255, -15.161], [1.736, 1.068, -13.498], [4.134, 2.43, -12.912], [-0.65, 2.474, -12.809], [1.695, 3.752, -12.8], [4.688, 2.707, -10.523], [1.572, 2.763, -10.49], [-1.549, 2.686, -10.487], [1.576, 0.909, -10.004], [-0.004, 3.63, -9.871], [-1.571, 0.898, -9.857], [1.572, 0.907, -7.97], [-0.001, 3.632, -7.913], [-1.571, 0.905, -7.907], [-1.584, 2.729, -7.281], [1.571, 2.71, -7.28], [0.013, 0.004, -7.279], [-1.576, 2.726, -5.379], [0.006, 0.002, -5.378], [1.573, 2.718, -5.378], [-3.145, 3.631, -4.806], [-1.572, 0.907, -4.816], [0.0, 3.63, -4.815], [-3.145, 3.632, -2.846], [-1.573, 0.908, -2.846], [0.0, 3.632, -2.846], [-1.573, 2.724, -2.178], [0.0, 0.0, -2.178], [1.573, 2.724, -2.178], [-1.573, 2.724, -0.286], [0.0, 0.0, -0.286], [1.573, 2.724, -0.286], [-3.145, 3.632, 0.286], [-1.573, 0.908, 0.286], [0.0, 3.632, 0.286], [-3.145, 3.632, 2.252], [-1.573, 0.908, 2.252], [0.0, 3.632, 2.252], [-1.573, 2.724, 2.919], [0.0, 0.0, 2.919], [1.573, 2.724, 2.919], [-1.572, 2.722, 4.812], [-0.0, 0.002, 4.812], [1.576, 2.726, 4.812], [-3.145, 3.632, 5.386], [-1.572, 0.908, 5.399], [0.0, 3.632, 5.385], [0.0, 3.633, 7.34], [1.573, 0.909, 7.342], [-1.572, 0.91, 7.368], [1.56, 2.719, 8.017], [0.011, 5.441, 8.018], [-1.572, 2.74, 8.018], [1.627, 2.76, 9.902], [4.663, 2.754, 9.904], [-1.568, 2.663, 9.904], [-1.573, 0.91, 10.448], [1.572, 0.91, 10.484], [0.001, 3.633, 10.499], [1.574, 0.916, 12.35], [0.004, 3.637, 12.373], [-1.586, 3.642, 14.267], [-3.921, 2.288, 14.267], [0.794, 2.262, 14.271], [-1.572, 0.917, 14.306], [2.362, 2.276, 16.724], [-2.355, 2.275, 16.732], [0.002, 0.914, 16.725], [0.003, 3.64, 16.766], [-0.804, 2.287, 19.136], [1.558, 0.942, 19.17], [1.573, 3.66, 19.136], [3.914, 2.308, 19.13], [-4.001, 2.362, 21.508], [-1.624, 1.005, 21.799], [-1.612, 3.743, 21.51], [0.707, 2.412, 21.528]]}, "structure_relaxed_in_r2scan": {"lattice_angstrom": [[4.718, 2.724, 0.0], [-4.718, 2.724, 0.0], [0.717, -1.713, 40.196]], "species": ["In", "Pt", "Pt", "In", "In", "Pt", "Pt", "Pt", "Al", "Al", "Al", "N", "N", "N", "Ga", "Ga", "Ga", "N", "N", "N", "Al", "Al", "Al", "N", "N", "N", "Ga", "Ga", "Ga", "N", "N", "N", "Al", "Al", "Al", "N", "N", "N", "Ga", "Ga", "Ga", "N", "N", "N", "Al", "Al", "Al", "N", "N", "N", "Ga", "Ga", "Ga", "N", "N", "N", "Al", "Al", "Al", "N", "N", "N", "Ga", "Ga", "Pt", "Pt", "Pt", "In", "Pt", "Pt", "Pt", "In", "Pt", "In", "Pt", "Pt", "Pt", "In", "Pt", "Pt"], "cartesian_positions_angstrom": [[0.814, 2.692, -16.4], [-1.53, 4.068, -15.973], [-3.888, 2.672, -15.948], [-1.514, 1.294, -15.195], [1.784, 1.061, -13.519], [4.213, 2.423, -12.934], [-0.632, 2.467, -12.806], [1.747, 3.696, -12.784], [4.679, 2.694, -10.532], [1.556, 2.761, -10.483], [-1.547, 2.677, -10.497], [1.571, 0.901, -9.998], [-0.014, 3.626, -9.851], [-1.575, 0.89, -9.854], [1.57, 0.902, -7.982], [-0.005, 3.628, -7.913], [-1.573, 0.9, -7.914], [-1.59, 2.725, -7.273], [1.57, 2.704, -7.274], [0.011, 0.003, -7.271], [-1.58, 2.724, -5.38], [0.004, 0.0, -5.379], [1.571, 2.715, -5.381], [-3.146, 3.629, -4.8], [-1.574, 0.905, -4.81], [-0.001, 3.629, -4.81], [-3.145, 3.632, -2.846], [-1.573, 0.908, -2.846], [0.0, 3.632, -2.846], [-1.573, 2.724, -2.178], [0.0, 0.0, -2.178], [1.573, 2.724, -2.178], [-1.573, 2.724, -0.286], [0.0, 0.0, -0.286], [1.573, 2.724, -0.286], [-3.145, 3.632, 0.286], [-1.573, 0.908, 0.286], [0.0, 3.632, 0.286], [-3.145, 3.632, 2.252], [-1.573, 0.908, 2.252], [0.0, 3.632, 2.252], [-1.573, 2.724, 2.919], [0.0, 0.0, 2.919], [1.573, 2.724, 2.919], [-1.573, 2.723, 4.816], [-0.001, 0.002, 4.816], [1.574, 2.726, 4.816], [-3.145, 3.633, 5.38], [-1.572, 0.909, 5.392], [-0.0, 3.633, 5.377], [-0.0, 3.634, 7.338], [1.573, 0.91, 7.343], [-1.572, 0.91, 7.366], [1.561, 2.721, 8.002], [0.01, 5.442, 8.002], [-1.571, 2.739, 8.003], [1.625, 2.76, 9.899], [4.663, 2.755, 9.9], [-1.57, 2.665, 9.901], [-1.573, 0.91, 10.432], [1.573, 0.911, 10.458], [0.001, 3.635, 10.483], [1.568, 0.921, 12.329], [0.004, 3.634, 12.363], [-1.587, 3.637, 14.242], [-3.924, 2.292, 14.246], [0.796, 2.266, 14.254], [-1.571, 0.917, 14.33], [2.357, 2.278, 16.757], [-2.366, 2.282, 16.782], [0.001, 0.919, 16.77], [-0.005, 3.64, 16.723], [-0.801, 2.284, 19.176], [1.556, 0.941, 19.179], [1.568, 3.656, 19.164], [3.914, 2.305, 19.139], [-4.007, 2.374, 21.524], [-1.628, 1.02, 21.834], [-1.622, 3.761, 21.514], [0.702, 2.434, 21.565]]}}, {"contact_face": "(110)", "contact_strains_percent": [4.5, -4.0], "area_angstrom2": 68.5, "formula": "Al40Ga32In16N72Pt44", "electron_barrier_eV": 3.1, "hole_barrier_eV": 1.08, "interface_energy_J_per_m2": 2.13, "rough_electron_barrier_at_the_opposite_face_eV": 1.54, "k_mesh": [6, 2, 1], "largest_force_eV_per_angstrom": 0.092, "relaxation_settled": true, "thickest_mixed_layer_angstrom": 0.0, "contact_atoms": 60, "contact_atoms_over_3.6_angstrom_from_the_semiconductors": 43, "structure_from_the_learned_potential": {"lattice_angstrom": [[4.718, 2.724, 0.0], [-6.291, 10.896, 0.0], [3.897, -3.324, 37.821]], "species": ["Pt", "Pt", "Pt", "Pt", "Pt", "Pt", "Pt", "In", "Pt", "In", "In", "Pt", "Pt", "Pt", "Pt", "Pt", "Pt", "Al", "Al", "Al", "Al", "Al", "Al", "Al", "Al", "N", "N", "N", "N", "N", "N", "N", "N", "Ga", "Ga", "Ga", "Ga", "Ga", "Ga", "Ga", "Ga", "N", "N", "N", "N", "N", "N", "N", "N", "Al", "Al", "Al", "Al", "Al", "Al", "Al", "Al", "N", "N", "N", "N", "N", "N", "N", "N", "Ga", "Ga", "Ga", "Ga", "Ga", "Ga", "Ga", "Ga", "N", "N", "N", "N", "N", "N", "N", "N", "Al", "Al", "Al", "Al", "Al", "Al", "Al", "Al", "N", "N", "N", "N", "N", "N", "N", "N", "Ga", "Ga", "Ga", "Ga", "Ga", "Ga", "Ga", "Ga", "N", "N", "N", "N", "N", "N", "N", "N", "Al", "Al", "Al", "Al", "Al", "Al", "Al", "Al", "N", "N", "N", "N", "N", "N", "N", "N", "Ga", "Ga", "Ga", "Ga", "Ga", "Ga", "Ga", "Ga", "N", "N", "N", "N", "N", "N", "N", "N", "Al", "Al", "Al", "Al", "Al", "Al", "Al", "Al", "N", "N", "N", "N", "N", "N", "N", "N", "Pt", "In", "In", "Pt", "In", "Pt", "In", "Pt", "Pt", "Pt", "Pt", "Pt", "Pt", "In", "In", "In", "Pt", "Pt", "Pt", "Pt", "Pt", "Pt", "Pt", "Pt", "Pt", "In", "In", "In", "Pt", "Pt", "Pt", "Pt", "Pt", "Pt", "Pt", "Pt", "Pt", "In", "In", "In", "Pt", "Pt", "Pt"], "cartesian_positions_angstrom": [[0.197, 2.42, -15.294], [-3.986, 9.665, -15.28], [-1.61, 11.002, -15.232], [2.548, 3.806, -15.244], [-1.869, 6.062, -15.01], [0.474, 7.42, -15.016], [-3.88, 12.178, -13.866], [-6.229, 10.807, -13.798], [0.369, 4.867, -13.676], [-4.071, 7.105, -13.603], [-2.115, 3.633, -13.559], [-1.71, 8.572, -13.495], [0.164, 2.338, -12.528], [-4.029, 9.699, -12.546], [-1.672, 11.089, -12.502], [2.554, 3.727, -12.498], [-1.644, 6.139, -12.346], [-1.586, 8.246, -10.677], [0.038, 5.397, -10.572], [0.005, 0.045, -10.506], [-1.514, 2.652, -10.506], [-4.743, 8.245, -10.5], [-3.119, 5.449, -10.456], [-3.158, 10.884, -10.439], [1.547, 2.716, -10.416], [-1.525, 6.408, -9.989], [0.009, 9.096, -10.035], [1.594, 6.337, -10.021], [-1.597, 11.855, -9.867], [-3.12, 9.055, -9.888], [3.15, 3.601, -9.82], [-4.716, 11.798, -9.876], [-0.018, 3.656, -9.859], [-0.008, 9.085, -7.997], [1.58, 6.342, -7.979], [-3.138, 9.068, -7.92], [-4.721, 11.797, -7.895], [-0.007, 3.635, -7.898], [-1.58, 11.812, -7.888], [3.145, 3.62, -7.86], [-1.556, 6.368, -7.935], [1.575, 8.173, -7.354], [0.001, 10.88, -7.298], [-1.553, 8.172, -7.304], [0.008, 5.464, -7.3], [-3.147, 10.883, -7.269], [3.132, 5.455, -7.275], [-1.568, 13.618, -7.242], [1.559, 2.718, -7.255], [0.004, 10.886, -5.384], [-3.144, 10.89, -5.367], [1.572, 8.172, -5.408], [-1.565, 8.171, -5.385], [3.139, 5.455, -5.37], [0.003, 5.455, -5.382], [0.004, -0.003, -5.349], [1.57, 2.722, -5.358], [-1.568, 11.795, -4.814], [-4.715, 11.802, -4.805], [0.005, 9.072, -4.828], [-3.142, 9.071, -4.823], [1.568, 6.365, -4.824], [-1.576, 6.354, -4.835], [3.144, 3.636, -4.812], [-0.004, 3.638, -4.818], [-1.573, 11.804, -2.846], [-4.718, 11.804, -2.846], [0.0, 9.08, -2.846], [-3.145, 9.08, -2.846], [1.573, 6.356, -2.846], [-1.573, 6.356, -2.846], [3.145, 3.632, -2.846], [0.0, 3.632, -2.846], [0.0, 10.896, -2.178], [-3.145, 10.896, -2.178], [1.573, 8.172, -2.178], [-1.573, 8.172, -2.178], [3.145, 5.448, -2.178], [0.0, 5.448, -2.178], [0.0, 0.0, -2.178], [1.573, 2.724, -2.178], [0.0, 10.896, -0.286], [-3.145, 10.896, -0.286], [1.573, 8.172, -0.286], [-1.573, 8.172, -0.286], [3.145, 5.448, -0.286], [0.0, 5.448, -0.286], [0.0, 0.0, -0.286], [1.573, 2.724, -0.286], [-1.573, 11.804, 0.286], [-4.718, 11.804, 0.286], [0.0, 9.08, 0.286], [-3.145, 9.08, 0.286], [1.573, 6.356, 0.286], [-1.573, 6.356, 0.286], [3.145, 3.632, 0.286], [0.0, 3.632, 0.286], [-1.573, 11.804, 2.252], [-4.718, 11.804, 2.252], [0.0, 9.08, 2.252], [-3.145, 9.08, 2.252], [1.573, 6.356, 2.252], [-1.573, 6.356, 2.252], [3.145, 3.632, 2.252], [0.0, 3.632, 2.252], [0.0, 10.896, 2.919], [-3.145, 10.896, 2.919], [1.573, 8.172, 2.919], [-1.573, 8.172, 2.919], [3.145, 5.448, 2.919], [0.0, 5.448, 2.919], [0.0, 0.0, 2.919], [1.573, 2.724, 2.919], [0.002, 10.9, 4.816], [-3.142, 10.891, 4.82], [1.574, 8.177, 4.815], [-1.574, 8.178, 4.826], [3.143, 5.448, 4.819], [-0.0, 5.453, 4.809], [0.003, -0.005, 4.821], [1.577, 2.72, 4.813], [-1.572, 11.796, 5.397], [-4.713, 11.797, 5.387], [0.003, 9.088, 5.386], [-3.152, 9.08, 5.404], [1.566, 6.362, 5.38], [-1.572, 6.358, 5.381], [3.148, 3.626, 5.38], [0.005, 3.636, 5.362], [0.007, 3.647, 7.311], [-4.706, 11.781, 7.355], [-1.568, 11.783, 7.372], [0.011, 9.108, 7.354], [-1.576, 6.361, 7.349], [3.148, 3.617, 7.349], [1.555, 6.376, 7.35], [-3.158, 9.08, 7.387], [-1.565, 2.737, 7.926], [1.551, 2.708, 7.981], [-6.282, 10.878, 8.001], [-1.555, 8.185, 7.971], [-0.013, 5.447, 8.011], [-3.149, 5.468, 8.016], [-3.136, 10.889, 8.06], [-0.006, 10.9, 8.09], [-1.553, 2.751, 9.793], [1.54, 2.688, 9.869], [-6.275, 10.874, 9.9], [-1.54, 8.196, 9.846], [-0.045, 5.476, 9.93], [-3.11, 10.845, 9.987], [-3.127, 5.495, 9.939], [-4.699, 8.189, 10.045], [3.13, 3.642, 10.247], [1.592, 6.351, 10.303], [-3.09, 9.025, 10.518], [-4.708, 11.776, 10.481], [-0.012, 3.635, 10.489], [-1.591, 6.424, 10.484], [0.004, 9.083, 10.52], [-1.579, 11.822, 10.558], [1.57, 6.244, 12.333], [2.923, 3.904, 12.29], [-2.421, 7.649, 12.409], [0.145, 8.688, 12.66], [-4.504, 11.298, 12.677], [-1.938, 12.328, 12.649], [-0.276, 3.978, 12.751], [-4.509, 8.595, 14.053], [-2.162, 9.951, 14.057], [-0.262, 1.368, 14.348], [-2.46, 5.116, 14.284], [-0.161, 6.443, 14.283], [2.026, 2.666, 14.354], [2.139, 5.261, 15.504], [-2.009, 12.445, 15.554], [0.008, 8.936, 15.555], [-0.21, 3.888, 15.598], [-4.346, 11.033, 15.601], [-2.342, 7.551, 15.597], [2.017, 2.723, 17.108], [-0.081, 6.364, 17.049], [-2.176, 9.995, 17.016], [-0.349, 1.358, 17.098], [-2.442, 5.0, 17.059], [-4.541, 8.634, 17.033], [-0.206, 3.848, 18.447], [-2.316, 7.496, 18.405], [-4.422, 11.148, 18.449], [2.149, 5.215, 18.432], [0.049, 8.852, 18.402], [-2.057, 12.497, 18.432], [-0.336, 1.379, 19.902], [-2.437, 4.968, 19.833], [-4.562, 8.645, 19.823], [2.022, 2.741, 19.939], [-0.079, 6.332, 19.809], [-2.204, 10.006, 19.791], [2.168, 5.19, 21.318], [0.04, 8.849, 21.195], [-2.069, 12.531, 21.282], [-0.195, 3.835, 21.323], [-2.328, 7.483, 21.201], [-4.425, 11.159, 21.324]]}, "structure_relaxed_in_r2scan": {"lattice_angstrom": [[4.718, 2.724, 0.0], [-6.291, 10.896, 0.0], [3.962, -3.253, 37.852]], "species": ["Pt", "Pt", "Pt", "Pt", "Pt", "Pt", "Pt", "In", "Pt", "In", "In", "Pt", "Pt", "Pt", "Pt", "Pt", "Pt", "Al", "Al", "Al", "Al", "Al", "Al", "Al", "Al", "N", "N", "N", "N", "N", "N", "N", "N", "Ga", "Ga", "Ga", "Ga", "Ga", "Ga", "Ga", "Ga", "N", "N", "N", "N", "N", "N", "N", "N", "Al", "Al", "Al", "Al", "Al", "Al", "Al", "Al", "N", "N", "N", "N", "N", "N", "N", "N", "Ga", "Ga", "Ga", "Ga", "Ga", "Ga", "Ga", "Ga", "N", "N", "N", "N", "N", "N", "N", "N", "Al", "Al", "Al", "Al", "Al", "Al", "Al", "Al", "N", "N", "N", "N", "N", "N", "N", "N", "Ga", "Ga", "Ga", "Ga", "Ga", "Ga", "Ga", "Ga", "N", "N", "N", "N", "N", "N", "N", "N", "Al", "Al", "Al", "Al", "Al", "Al", "Al", "Al", "N", "N", "N", "N", "N", "N", "N", "N", "Ga", "Ga", "Ga", "Ga", "Ga", "Ga", "Ga", "Ga", "N", "N", "N", "N", "N", "N", "N", "N", "Al", "Al", "Al", "Al", "Al", "Al", "Al", "Al", "N", "N", "N", "N", "N", "N", "N", "N", "Pt", "In", "In", "Pt", "In", "Pt", "In", "Pt", "Pt", "Pt", "Pt", "Pt", "Pt", "In", "In", "In", "Pt", "Pt", "Pt", "Pt", "Pt", "Pt", "Pt", "Pt", "Pt", "In", "In", "In", "Pt", "Pt", "Pt", "Pt", "Pt", "Pt", "Pt", "Pt", "Pt", "In", "In", "In", "Pt", "Pt", "Pt"], "cartesian_positions_angstrom": [[0.164, 2.357, -15.356], [-4.076, 9.604, -15.364], [-1.692, 10.905, -15.238], [2.506, 3.738, -15.304], [-1.9, 5.958, -15.074], [0.407, 7.357, -14.972], [-3.908, 12.128, -13.875], [-6.254, 10.767, -13.901], [0.351, 4.767, -13.725], [-4.01, 7.091, -13.655], [-2.138, 3.542, -13.615], [-1.595, 8.534, -13.182], [0.117, 2.232, -12.55], [-3.994, 9.657, -12.624], [-1.67, 11.136, -12.52], [2.522, 3.652, -12.533], [-1.635, 6.0, -12.399], [-1.56, 8.259, -10.648], [0.012, 5.417, -10.54], [-0.021, 0.103, -10.522], [-1.51, 2.645, -10.526], [-4.71, 8.275, -10.514], [-3.106, 5.464, -10.483], [-3.162, 10.888, -10.474], [1.529, 2.729, -10.447], [-1.528, 6.43, -9.948], [0.036, 9.127, -10.005], [1.593, 6.348, -10.018], [-1.59, 11.883, -9.904], [-3.102, 9.081, -9.859], [3.131, 3.614, -9.784], [-4.71, 11.807, -9.875], [-0.025, 3.672, -9.843], [0.004, 9.098, -8.002], [1.582, 6.35, -7.992], [-3.13, 9.083, -7.921], [-4.719, 11.806, -7.916], [-0.008, 3.643, -7.904], [-1.578, 11.827, -7.924], [3.139, 3.626, -7.863], [-1.554, 6.381, -7.945], [1.58, 8.179, -7.338], [0.0, 10.896, -7.294], [-1.545, 8.183, -7.289], [0.01, 5.474, -7.288], [-3.139, 10.901, -7.266], [3.13, 5.465, -7.264], [-1.564, 13.624, -7.239], [1.554, 2.721, -7.243], [0.002, 10.894, -5.388], [-3.141, 10.898, -5.372], [1.574, 8.177, -5.408], [-1.562, 8.177, -5.386], [3.138, 5.46, -5.37], [0.003, 5.461, -5.383], [0.005, 0.001, -5.355], [1.567, 2.725, -5.358], [-1.567, 11.802, -4.806], [-4.713, 11.805, -4.799], [0.008, 9.081, -4.82], [-3.141, 9.078, -4.819], [1.569, 6.369, -4.814], [-1.576, 6.359, -4.824], [3.145, 3.639, -4.806], [-0.004, 3.644, -4.81], [-1.573, 11.804, -2.846], [-4.718, 11.804, -2.846], [0.0, 9.08, -2.846], [-3.145, 9.08, -2.846], [1.573, 6.356, -2.846], [-1.573, 6.356, -2.846], [3.145, 3.632, -2.846], [0.0, 3.632, -2.846], [0.0, 10.896, -2.178], [-3.145, 10.896, -2.178], [1.573, 8.172, -2.178], [-1.573, 8.172, -2.178], [3.145, 5.448, -2.178], [0.0, 5.448, -2.178], [0.0, 0.0, -2.178], [1.573, 2.724, -2.178], [0.0, 10.896, -0.286], [-3.145, 10.896, -0.286], [1.573, 8.172, -0.286], [-1.573, 8.172, -0.286], [3.145, 5.448, -0.286], [0.0, 5.448, -0.286], [0.0, 0.0, -0.286], [1.573, 2.724, -0.286], [-1.573, 11.804, 0.286], [-4.718, 11.804, 0.286], [0.0, 9.08, 0.286], [-3.145, 9.08, 0.286], [1.573, 6.356, 0.286], [-1.573, 6.356, 0.286], [3.145, 3.632, 0.286], [0.0, 3.632, 0.286], [-1.573, 11.804, 2.252], [-4.718, 11.804, 2.252], [0.0, 9.08, 2.252], [-3.145, 9.08, 2.252], [1.573, 6.356, 2.252], [-1.573, 6.356, 2.252], [3.145, 3.632, 2.252], [0.0, 3.632, 2.252], [0.0, 10.896, 2.919], [-3.145, 10.896, 2.919], [1.573, 8.172, 2.919], [-1.573, 8.172, 2.919], [3.145, 5.448, 2.919], [0.0, 5.448, 2.919], [0.0, 0.0, 2.919], [1.573, 2.724, 2.919], [-0.001, 10.902, 4.819], [-3.145, 10.893, 4.824], [1.57, 8.179, 4.817], [-1.577, 8.179, 4.829], [3.141, 5.449, 4.822], [-0.003, 5.456, 4.81], [0.0, -0.004, 4.825], [1.575, 2.72, 4.817], [-1.574, 11.798, 5.395], [-4.715, 11.799, 5.386], [0.001, 9.092, 5.382], [-3.155, 9.082, 5.401], [1.565, 6.364, 5.374], [-1.575, 6.359, 5.378], [3.146, 3.628, 5.379], [0.003, 3.639, 5.357], [0.004, 3.65, 7.311], [-4.71, 11.783, 7.36], [-1.571, 11.786, 7.375], [0.006, 9.114, 7.353], [-1.579, 6.364, 7.348], [3.145, 3.62, 7.352], [1.55, 6.379, 7.344], [-3.165, 9.083, 7.388], [-1.571, 2.743, 7.92], [1.549, 2.713, 7.976], [-6.287, 10.882, 7.999], [-1.559, 8.19, 7.964], [-0.013, 5.452, 8.004], [-3.154, 5.467, 8.006], [-3.137, 10.892, 8.054], [-0.011, 10.902, 8.087], [-1.56, 2.759, 9.787], [1.537, 2.695, 9.867], [-6.282, 10.876, 9.904], [-1.542, 8.203, 9.842], [-0.054, 5.481, 9.921], [-3.113, 10.852, 9.986], [-3.14, 5.501, 9.926], [-4.714, 8.193, 10.056], [3.123, 3.655, 10.246], [1.584, 6.36, 10.314], [-3.098, 9.026, 10.513], [-4.714, 11.78, 10.465], [-0.019, 3.646, 10.478], [-1.601, 6.426, 10.46], [0.0, 9.081, 10.521], [-1.592, 11.833, 10.574], [1.586, 6.284, 12.345], [2.921, 3.928, 12.294], [-2.409, 7.625, 12.391], [0.127, 8.734, 12.688], [-4.511, 11.313, 12.641], [-1.962, 12.376, 12.699], [-0.225, 3.904, 12.756], [-4.501, 8.61, 14.086], [-2.187, 9.948, 14.067], [-0.257, 1.328, 14.356], [-2.489, 5.104, 14.341], [-0.202, 6.433, 14.268], [2.021, 2.637, 14.336], [2.144, 5.23, 15.489], [-2.01, 12.431, 15.563], [-0.002, 8.935, 15.551], [-0.21, 3.87, 15.602], [-4.352, 11.04, 15.637], [-2.338, 7.542, 15.605], [2.01, 2.718, 17.105], [-0.053, 6.341, 17.024], [-2.17, 9.995, 17.006], [-0.35, 1.355, 17.101], [-2.413, 4.978, 17.074], [-4.526, 8.63, 17.031], [-0.193, 3.833, 18.456], [-2.294, 7.475, 18.388], [-4.422, 11.156, 18.46], [2.164, 5.198, 18.439], [0.073, 8.832, 18.371], [-2.056, 12.507, 18.42], [-0.34, 1.377, 19.928], [-2.421, 4.931, 19.853], [-4.554, 8.644, 19.785], [2.019, 2.74, 19.952], [-0.066, 6.314, 19.775], [-2.188, 10.003, 19.75], [2.171, 5.171, 21.377], [0.045, 8.845, 21.18], [-2.055, 12.524, 21.271], [-0.196, 3.816, 21.364], [-2.337, 7.483, 21.154], [-4.423, 11.15, 21.314]]}}], "notes_on_the_results": {"notes": ["the search could add or remove atoms at the chemical potentials given, as if from a reservoir, and the interface energy includes what that gained; had the two crystals been their only source, with pure elements left over or the alloy's proportions shifted, the same cells would give 1.98 J/m², or less if those elements reacted in turn"]}, "run_times": ["structure search with the learned potential PET-MAD, 2 runs (80 to 204 atoms): 520 to 978 s each on 16 vCPUs (AMD EPYC).", "r²SCAN relaxation in our DFT code, 2 runs (80 to 204 atoms): 139 to 778 s each on 16 vCPUs (AMD EPYC, Intel Xeon).", "r²SCAN single point in our DFT code (80 atoms): 309 s on 16 vCPUs (Intel Xeon).", "r²SCAN single point in our DFT code (204 atoms): 238 s on 16 vCPUs (AMD EPYC)."]}